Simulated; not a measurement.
{"material": "amorphous SiO₂/largely crystalline HfO₂ with an oxide layer of 75% Ba and 25% Ge", "family": "dipole layers between amorphous silica and largely crystalline hafnia", "design": {"dopant": "Ba", "codopant": "Ge", "share": 25}, "added_cations_1e14_per_cm2": {"Ba": 5.44, "Ge": 1.81}, "method": "Learned potentials made this structure. NEP89 quenched the two films, and PET-MAD relaxed them, and then, with every mass set to 25 u, melted the middle of the stack at 5000 K, held it at 3200 K for 4.5 ps, cooled it to 1400 K in 9 ps and then to 100 K, and relaxed it. r²SCAN at 500 eV (PAW, Γ point, dipole correction) then relaxed it for up to 12 steps, towards 0.12 eV/Å. Atoms tagged 0 stayed where the potentials put them, and those tagged 2 moved as one body. The undoped stacks' and crystalline oxides' values were calculated beforehand in the DFT code, with the same PAW files. A threshold shift is the vacuum step of a blank, which is the same stack with a layer of HfO₂, less this stack's.", "check_against_measurements": "This method missed its check: for six elements, differences between mean shifts were 0.32 V off, where 0.25 was allowed and predicting no change gives 0.44. That supports a large change's direction, and not its size. The other quantities are unchecked. No measured shift was compared for Ba. No measured shift was compared for Ge.", "limits": "There is no silicon channel, gate metal or fixed charge, and the layer was put at the interface by hand. The potentials have no explicit long-range electrostatics. PET-MAD's energies favour large dipoles more than r²SCAN's do, so it probably exaggerates differences between layers. The slab's free faces can set its gap. The melt's height is fixed by an assumed volume for each oxide, which the added thickness mostly repeats.", "note": "This is one small glass. Its step scatters from glass to glass by 0.6 to 1.2 V, depending on the layer, so only the mean of many is a prediction. A state's shares are as the DFT code divides it among the atoms, and another division would give other shares.", "zero_of_the_shifts": "The blank only adds HfO₂ to HfO₂, which should shift nothing, yet its vacuum step lies 0.26 ± 0.05 V from that of the stack with no layer, for an unknown cause. So the zero of these shifts is unsure by about that much, and those from the blank were mostly more negative than the measured ones.", "threshold_shift_of_all_cells_V": {"mean": -1.152, "standard_error": 0.093, "cells": 126, "mean_from_the_stack_with_no_layer": -0.889}, "r2SCAN": {"vacuum_step_hafnia_less_silica_eV": -1.129, "slab_gap_eV": 4.157, "highest_filled_state_shares": {"Si": 0.0, "O": 0.94, "Hf": 0.03, "Ba": 0.01, "Ge": 0.01}, "lowest_empty_state_shares": {"Si": 0.0, "O": 0.39, "Hf": 0.61, "Ba": 0.0, "Ge": 0.0}, "threshold_shift_V": -0.963, "largest_force_left_eV_per_angstrom": 0.079, "dopants": {"Ba": {"effective_coordination_number": 5.09, "oxygen_bond_angstrom": 2.671, "share_of_its_oxygens_on_Si": 0.55, "share_of_its_oxygens_on_Hf": 0.45}, "Ge": {"effective_coordination_number": 3.91, "oxygen_bond_angstrom": 1.752, "share_of_its_oxygens_on_Si": 0.12, "share_of_its_oxygens_on_Hf": 0.62}}, "Si_O_Si_bridges": 44, "oxygens_on_one_Si": 8, "O_O_bonds": 0}, "structure_from_the_learned_potentials": {"cell_angstrom": [10.5, 10.5, 30.0], "elements": "Si O Si Si Si O O O O Si O O Si O O O O O Si O O Si O O Si Si O Si O Si O O O O Si O O Si O Si O O O Si Si O Si Si Si O Si O O O Si O O O O O O O O Si O O O O O Si O O O Hf Hf Hf Hf Hf Hf O Hf O Hf O O O O O Hf Hf O O O O Hf O O O Hf O O O O O Hf O O O O Hf Hf Hf Hf O O O O O O O O Hf O Hf O O O Hf O O O O Hf O O O O Hf O Hf O O Hf O O O O O O Ba O Ge Ba Ba O Ba O O Ge O Ba Ba", "tags": "111101100011101111100011001001100010010001111001001111000110010000110111121221211111212122211222211112121211212212112211112112211122112222221222111111111111111111", "positions_angstrom": [[0.38, 7.926, 11.559], [0.111, 9.36, 12.333], [6.165, 8.01, 11.84], [2.689, 7.939, 9.485], [8.864, 7.868, 6.574], [0.344, 1.353, 11.593], [3.252, 1.902, 12.948], [5.533, 2.681, 6.911], [7.373, 4.471, 6.272], [2.384, 2.802, 9.127], [4.396, 9.999, 13.514], [9.255, 3.613, 10.548], [4.876, 5.337, 12.01], [10.433, 10.126, 8.802], [3.397, 9.385, 9.452], [8.657, 1.102, 9.97], [9.606, 7.715, 10.555], [3.116, 1.571, 9.853], [8.226, 7.387, 9.658], [9.747, 3.645, 5.623], [7.304, 3.575, 8.716], [9.928, 2.061, 6.003], [6.043, 6.442, 12.341], [0.599, 6.71, 12.673], [4.35, 5.27, 9.031], [6.373, 3.944, 7.422], [1.865, 7.802, 10.891], [0.784, 9.171, 7.79], [3.167, 4.187, 8.912], [2.136, 6.347, 13.343], [1.983, 5.549, 14.687], [6.188, 0.344, 5.893], [8.029, 0.079, 7.738], [1.421, 7.861, 8.476], [1.062, 0.246, 12.54], [2.064, 2.247, 7.664], [4.922, 0.519, 8.245], [5.568, 2.989, 14.006], [10.311, 8.581, 6.653], [8.949, 4.845, 6.404], [3.718, 6.763, 9.111], [4.345, 3.163, 15.022], [6.974, 8.86, 12.88], [8.595, 4.372, 9.28], [4.113, 0.326, 9.629], [1.906, 10.106, 7.107], [2.13, 1.106, 6.53], [0.15, 2.996, 11.296], [5.07, 1.144, 6.745], [5.334, 5.141, 7.763], [4.419, 0.885, 12.575], [4.537, 8.286, 11.632], [4.944, 0.457, 11.054], [8.073, 5.788, 9.93], [7.746, 10.481, 6.132], [3.649, 1.097, 5.947], [9.071, 6.394, 5.899], [3.333, 5.685, 12.384], [5.521, 4.116, 12.847], [9.815, 1.931, 7.632], [0.899, 1.515, 5.532], [2.476, 10.073, 12.009], [9.45, 4.824, 7.961], [9.256, 0.728, 8.571], [8.181, 7.773, 8.059], [7.981, 8.925, 5.693], [3.197, 0.608, 15.891], [0.106, 3.736, 12.689], [8.751, 1.072, 5.415], [3.483, 8.944, 12.677], [6.936, 8.075, 10.372], [1.189, 3.27, 10.091], [1.84, 6.352, 20.957], [7.126, 9.15, 24.156], [5.597, 7.557, 19.027], [8.876, 6.566, 23.057], [5.373, 1.314, 23.054], [3.631, 5.101, 20.398], [5.374, 6.564, 23.058], [8.902, 5.874, 20.909], [7.089, 5.049, 20.421], [5.395, 1.209, 20.945], [5.435, 2.7, 18.993], [3.682, 3.938, 18.604], [1.873, 10.445, 24.525], [6.71, 1.034, 18.693], [0.129, 5.158, 22.578], [1.052, 0.744, 14.071], [0.125, 9.153, 24.156], [1.874, 6.564, 23.061], [0.121, 10.407, 22.572], [8.89, 0.044, 17.642], [3.641, 6.662, 19.048], [3.622, 10.402, 22.57], [0.125, 3.901, 24.158], [7.126, 2.427, 22.766], [1.872, 2.751, 24.582], [5.421, 6.409, 20.956], [1.712, 7.509, 19.041], [1.998, 3.84, 20.452], [9.246, 7.921, 16.794], [8.876, 8.002, 24.584], [1.761, 2.959, 16.722], [5.374, 10.443, 24.527], [6.905, 10.426, 20.335], [0.126, 7.683, 22.766], [7.995, 5.291, 15.589], [6.767, 5.996, 18.74], [8.872, 10.444, 24.531], [3.637, 0.094, 20.454], [8.876, 1.315, 23.056], [3.625, 9.15, 24.155], [8.916, 1.942, 18.63], [1.874, 8.004, 24.585], [8.764, 2.877, 16.893], [6.007, 3.569, 17.24], [7.126, 10.4, 22.571], [3.624, 7.677, 22.769], [10.301, 8.733, 19.309], [5.222, 8.035, 17.197], [1.892, 1.15, 20.976], [1.94, 2.651, 18.724], [0.124, 2.435, 22.764], [2.549, 2.108, 15.0], [2.738, 7.883, 13.627], [7.126, 7.677, 22.767], [8.872, 5.193, 24.528], [0.373, 10.403, 20.358], [7.571, 3.261, 19.579], [1.847, 7.682, 17.146], [5.375, 2.751, 24.581], [3.621, 5.15, 22.575], [0.219, 4.94, 20.45], [5.297, 3.902, 20.585], [7.122, 5.151, 22.573], [3.624, 2.428, 22.767], [5.372, 5.192, 24.53], [3.623, 3.899, 24.158], [8.876, 2.752, 24.584], [1.872, 1.316, 23.053], [5.773, 1.559, 13.221], [5.375, 8.002, 24.581], [7.125, 3.899, 24.156], [1.874, 5.194, 24.537], [7.036, 3.006, 14.692], [0.457, 5.973, 18.817], [10.343, 3.332, 19.242], [5.164, 9.269, 20.158], [0.558, 1.003, 18.708], [8.096, 0.482, 12.142], [8.895, 0.714, 20.598], [8.89, 8.853, 18.16], [10.434, 5.598, 16.433], [8.522, 5.152, 13.01], [2.164, 9.274, 20.034], [3.97, 5.66, 16.518], [5.069, 4.984, 10.45], [3.674, 1.383, 18.898], [7.433, 3.812, 16.258], [7.469, 8.735, 19.237], [5.58, 10.157, 16.069], [0.819, 9.833, 16.316]]}, "structure_after_r2SCAN": {"cell_angstrom": [10.5, 10.5, 30.0], "elements": "Si O Si Si Si O O O O Si O O Si O O O O O Si O O Si O O Si Si O Si O Si O O O O Si O O Si O Si O O O Si Si O Si Si Si O Si O O O Si O O O O O O O O Si O O O O O Si O O O Hf Hf Hf Hf Hf Hf O Hf O Hf O O O O O Hf Hf O O O O Hf O O O Hf O O O O O Hf O O O O Hf Hf Hf Hf O O O O O O O O Hf O Hf O O O Hf O O O O Hf O O O O Hf O Hf O O Hf O O O O O O Ba O Ge Ba Ba O Ba O O Ge O Ba Ba", "tags": "111101100011101111100011001001100010010001111001001111000110010000110111121221211111212122211222211112121211212212112211112112211122112222221222111111111111111111", "positions_angstrom": [[0.443, 7.904, 11.563], [0.189, 9.336, 12.348], [6.223, 8.039, 11.847], [2.7, 7.942, 9.464], [8.864, 7.868, 6.574], [0.386, 1.322, 11.547], [3.39, 1.949, 12.854], [5.533, 2.681, 6.911], [7.373, 4.471, 6.272], [2.384, 2.802, 9.127], [4.437, 10.032, 13.454], [9.268, 3.631, 10.544], [4.998, 5.332, 11.976], [10.433, 10.126, 8.802], [3.394, 9.386, 9.417], [8.682, 1.14, 9.965], [9.658, 7.69, 10.569], [3.114, 1.569, 9.853], [8.268, 7.39, 9.662], [9.747, 3.645, 5.623], [7.304, 3.575, 8.716], [9.928, 2.061, 6.003], [6.127, 6.465, 12.325], [0.703, 6.68, 12.66], [4.35, 5.27, 9.031], [6.373, 3.944, 7.422], [1.914, 7.8, 10.88], [0.784, 9.171, 7.79], [3.167, 4.187, 8.912], [2.264, 6.338, 13.293], [2.194, 5.494, 14.608], [6.188, 0.344, 5.893], [8.029, 0.079, 7.738], [1.421, 7.861, 8.476], [1.14, 0.243, 12.492], [2.064, 2.247, 7.664], [4.922, 0.519, 8.245], [5.816, 2.932, 13.897], [10.311, 8.581, 6.653], [8.949, 4.845, 6.404], [3.718, 6.763, 9.111], [4.631, 3.049, 14.958], [6.978, 8.902, 12.918], [8.594, 4.374, 9.28], [4.106, 0.322, 9.611], [1.906, 10.106, 7.107], [2.13, 1.106, 6.53], [0.153, 2.965, 11.27], [5.07, 1.144, 6.745], [5.334, 5.141, 7.763], [4.523, 0.898, 12.495], [4.603, 8.29, 11.592], [4.992, 0.431, 10.983], [8.083, 5.797, 9.92], [7.746, 10.481, 6.132], [3.649, 1.097, 5.947], [9.071, 6.394, 5.899], [3.455, 5.704, 12.32], [5.679, 4.13, 12.814], [9.815, 1.931, 7.632], [0.899, 1.515, 5.532], [2.531, 10.073, 11.926], [9.45, 4.824, 7.961], [9.256, 0.728, 8.571], [8.181, 7.773, 8.059], [7.981, 8.925, 5.693], [3.394, 0.582, 15.815], [0.144, 3.674, 12.675], [8.751, 1.072, 5.415], [3.545, 8.967, 12.612], [7.019, 8.113, 10.399], [1.17, 3.26, 10.056], [2.503, 6.195, 20.731], [7.793, 8.99, 23.922], [6.248, 7.374, 18.783], [9.543, 6.406, 22.823], [6.041, 1.155, 22.821], [4.28, 4.929, 20.185], [6.041, 6.404, 22.824], [9.548, 5.713, 20.67], [7.733, 4.875, 20.188], [6.045, 1.036, 20.712], [6.049, 2.484, 18.85], [4.302, 3.743, 18.445], [2.54, 10.285, 24.292], [7.37, 0.832, 18.484], [0.796, 4.998, 22.344], [1.228, 0.76, 14.007], [0.792, 8.993, 23.923], [2.541, 6.405, 22.828], [0.789, 10.247, 22.339], [9.539, -0.17, 17.457], [4.301, 6.49, 18.842], [4.29, 10.242, 22.337], [0.792, 3.741, 23.925], [7.793, 2.268, 22.533], [2.54, 2.591, 24.348], [6.091, 6.248, 20.721], [2.372, 7.364, 18.842], [2.615, 3.676, 20.264], [9.842, 7.668, 16.633], [9.543, 7.842, 24.35], [2.189, 3.028, 16.636], [6.041, 10.283, 24.294], [7.56, 10.233, 20.12], [0.793, 7.523, 22.533], [8.337, 5.11, 15.46], [7.399, 5.789, 18.491], [9.54, 10.284, 24.298], [4.285, -0.093, 20.231], [9.543, 1.155, 22.823], [4.292, 8.991, 23.921], [9.523, 1.756, 18.39], [2.542, 7.845, 24.352], [9.265, 2.663, 16.621], [6.503, 3.235, 17.035], [7.794, 10.241, 22.337], [4.291, 7.517, 22.536], [10.961, 8.564, 19.088], [5.833, 7.907, 16.988], [2.549, 1.005, 20.724], [2.542, 2.491, 18.571], [0.792, 2.275, 22.53], [2.773, 2.086, 14.926], [2.803, 7.904, 13.574], [7.793, 7.518, 22.534], [9.539, 5.033, 24.295], [1.021, 10.252, 20.119], [8.183, 3.083, 19.333], [2.6, 7.575, 16.964], [6.042, 2.591, 24.347], [4.288, 4.99, 22.341], [0.86, 4.793, 20.225], [5.947, 3.737, 20.404], [7.79, 4.992, 22.339], [4.291, 2.268, 22.534], [6.04, 5.032, 24.297], [4.291, 3.74, 23.925], [9.544, 2.592, 24.35], [2.539, 1.157, 22.819], [5.917, 1.526, 13.073], [6.042, 7.842, 24.348], [7.792, 3.739, 23.923], [2.542, 5.034, 24.304], [7.346, 2.882, 14.449], [1.133, 5.823, 18.598], [10.93, 3.184, 19.032], [5.806, 9.102, 19.894], [1.176, 0.85, 18.479], [8.22, 0.467, 12.173], [9.541, 0.553, 20.366], [9.515, 8.646, 17.975], [10.794, 5.228, 16.36], [8.667, 5.229, 12.938], [2.8, 9.108, 19.859], [4.38, 5.546, 16.342], [5.134, 4.977, 10.413], [4.32, 1.172, 18.658], [7.879, 3.569, 16.045], [8.135, 8.516, 19.094], [5.767, 10.129, 16.001], [1.297, 9.486, 15.993]]}, "run_times": ["melt and quench of 2 cells with the learned potential PET-MAD, 64 runs (162 atoms): 2,371 to 5,927 s each on 4 vCPUs (AMD EPYC, Intel Xeon).", "r²SCAN relaxation, 126 runs (162 atoms): 121 to 983 s each on 16 vCPUs (AMD EPYC, Intel Xeon).", "HSE06 single point, 4 runs (162 atoms): 377 to 1,024 s each on 16 vCPUs (AMD EPYC, Intel Xeon).", "r²SCAN relaxation (162 atoms): 635 s on 16 vCPUs (AMD EPYC)."]}